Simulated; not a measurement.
{"formula": "Li2GeO3", "space_group": "Cmc2_1", "property": "relaxed structure and ground state", "method": {"name": "PBE0", "program": "dft", "in_general": "The crystal is relaxed with density functional theory in a plane-wave PAW code, using PBE0, a hybrid functional with a quarter of exact exchange, with spin. DFT starts from a learned potential's guess (PET-MAD or PET-OMat) where that lies near the starting structure, and from the starting structure too where the guess goes far. A few collinear magnetic orders are tried wherever a moment survives, and the relaxation keeps the starting symmetry unless such an order lowers it. All this is at 0 K, for perfectly ordered crystals, without zero-point energy, spin–orbit coupling, a Hubbard U or long-range dispersion forces. Here r²SCAN relaxes each crystal first and searches its magnetic orders. PBE0 then relaxes it again on a coarser k-mesh, and its energy is corrected to the usual mesh by the change that r²SCAN shows between the two. In HSE06, where we tested it, that leaves an error of about 2 meV per atom in an insulator, and up to 20 in a metal. Where both functionals give a crystal no moments and a gap of over 0.15 eV, and r²SCAN shows that the coarser mesh displaces its structure, that is corrected in the same way."}, "structure": {"cell": {"a": 9.601, "b": 5.461, "c": 4.859}, "sites": [["Li", "8b", 0.1766, 0.1564, 0], ["Ge", "4a", 0, 0.3214, 0.4888], ["O", "4a", 0, 0.3675, 0.8578], ["O", "8b", 0.1527, 0.1819, 0.3962]], "relaxed_in": "PBE0", "starting_structure": "a measured one from the Crystallography Open Database", "before_relaxation": {"space_group": "Cmc2_1", "cell": {"a": 9.634, "b": 5.481, "c": 4.843}, "sites": [["Li", "8b", 0.1758, 0.156, 0], ["Ge", "4a", 0, 0.3218, 0.4847], ["O", "4a", 0, 0.3685, 0.855], ["O", "8b", 0.1522, 0.1827, 0.3933]]}}, "values": {"volume_Å3_per_atom": 10.62, "density_g_per_cm3": 3.51, "formation_energy_eV_per_atom": -2.043, "band_gap_eV": 6.45, "least_direct_gap_eV": 6.51, "magnetic_order": "none"}, "measured": ["Measured at an unlisted temperature: a = 9.634 Å, b = 5.481 Å and c = 4.843 Å (Zeitschrift für Kristallographie 154, 77, 1981; COD 8103600). The relaxed volume is 0.4% smaller. In the measured cell, the relaxed fractional coordinates put every atom within 0.02 Å of its measured place."], "notes_on_the_results": {"notes": ["Relaxed Li₂GeO₃: space group Cmc2_1, 12 atoms in the primitive cell, 10.62 Å³ per atom, 3.51 g/cm³", "Neighbours: Li has 4 O (2 at 1.93, 1 at 1.94 and 1 at 2.16 Å) [LiO₄ tetrahedron, uneven bonds, angles 101 to 118°]. Ge has 4 O (2 at 1.71 and 2 at 1.81 Å) [GeO₄ tetrahedron, angles 103 to 118°]. O1 has 2 Ge at 1.81 Å (119° apart) and 2 Li at 2.16 Å. O2 has 1 Ge at 1.71 Å and 3 Li (2 at 1.93 and 1 at 1.94 Å). The shortest Li–Li distance is 2.97 Å, Li–Ge 3.05 Å and Ge–Ge 3.12 Å.", "Formation energy: −2.043 eV per atom, from bcc Li (space group Im-3m), Ge (space group Fd-3m) and O₂ molecules.", "Magnetism: no moments.", "r²SCAN had relaxed the crystal to 10.56 Å³ per atom.", "Band gap (PBE0): 6.45 eV, indirect, from the zone-boundary point k = (0, 0, 0.5) to Γ. The least direct gap is 6.51 eV, at Γ. On this structure r²SCAN's gap is 4.52 eV, and its least direct gap is 4.63 eV. Here k is in the reciprocal axes of the conventional cell."]}, "run_times": {"this_calculation": ["r²SCAN single point, 4 runs (12 atoms): from 11 s (36 k-points) to 34 s (96 k-points, spin-polarised) on 4 vCPUs (Intel Xeon), summing to 82 s.", "r²SCAN relaxation (12 atoms, 96 k-points, 5 steps): 36 s on 4 vCPUs (Intel Xeon).", "PBE0 relaxation (12 atoms, 36 k-points, 5 steps): 47 s on 16 vCPUs (Intel Xeon).", "r²SCAN single point with band energies, 3 runs (12 atoms, 96 k-points): from 19 s (bands at 17 k-points) to 38 s (bands at 101 k-points) on 4 vCPUs (Intel Xeon), summing to 82 s.", "PBE0 single point with band energies (12 atoms, 48 k-points, bands at 3 k-points): 19 s on 16 vCPUs (Intel Xeon).", "Together these used 31 vCPU-minutes."]}}